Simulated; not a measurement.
{"material": "amorphous Y₀.₇B₀.₃O₁.₅ on GaN", "family": "amorphous insulators on GaN and silicon carbide", "design": {"channel": "GaN", "host": "Y", "guest": "B", "share": 0.3, "nitrogen": 0}, "what": "one periodic stack of amorphous Y₀.₇B₀.₃O₁.₅ and GaN(0001), with two interfaces", "formula": "Ga120Y31B13H18N120O75", "method": "Quenched from the melt with the learned potential PET-MAD, and partly relaxed in r²SCAN with the channel's inner planes held. The barriers use this stack's line-up, HSE06 edges for the channel, and dielectric-dependent PBE0 edges for the vibrating glass. The channel is two mirrored halves, whose backs are capped with hydrogen and face each other across a gap.", "check_against_measurements": {"summary": "Barriers for holes were compared with 18 photoemission values from three groups, mostly of simple oxides on GaN. A change of insulator within one group's values was 0.63 eV off, against 1.03 eV for predicting no change, but among the metal oxides alone it was hardly better than predicting no change. Barriers for electrons failed the same check (1.6 eV off, no better than no change), and oxynitrides, the interface's own dipole and the other properties are unchecked.", "properties": {"barrier for holes": {"bar": "missed, with an error in a change of 0.63 eV, where 0.5 was allowed and predicting no change gives 1.03", "least_change_taken_as_resolved": "0.65 eV"}}, "failed": {"barrier for electrons": "an error in a change of 1.63 eV, against a bar of 0.50 and 1.60 for predicting no change"}}, "known_limit": "Against 12 measured cases on GaN and SiC, ten of this method's conduction edges were within about 0.8 eV, as often high as low. MgO's was about 3 eV too low, and that of an oxide of Al and Ti 1.5 eV too high. So a change in the barrier for electrons between insulators was no better than predicting none.", "caveats": ["By our own rule, a cell is partly crystallised if its cations' strongest Bragg peak is over half a perfect crystal's. Glassy ones have 0.15 to 0.4 of it, and some lie between.", "The hybrid's gaps of these glasses can miss those of real films by about 2 eV either way. Silica's is 9.9 eV against a measured 8.9 (Afanas'ev and Stesmans, 2000), and MgO's barriers on GaN are 2.3 eV for holes and 0.1 for electrons, against a measured 1.2 and 2.8 (Supardan and colleagues, 2019)."], "quench_ps": 13.8, "partly_crystallised": false, "strongest_bragg_peak_of_the_cations": 0.31, "barriers_ev": {"electrons": 1.904, "holes": 1.433}, "r2scan_gap_at_one_k_point_ev": 2.408, "largest_force_left_ev_angstrom": 0.22, "structure_from_learned_potential": {"lattice_angstrom": [[9.567, 5.524, 0.0], [-9.567, 5.524, 0.0], [0.0, 0.0, 46.301]], "sites_fractional": [["Ga", 0.0099, 0.5066, 0.6057], ["Ga", 0.1705, 0.8371, 0.6084], ["Ga", 0.0029, 0.0028, 0.6067], ["Ga", 0.168, 0.335, 0.598], ["Ga", 0.3442, 0.6754, 0.6081], ["Ga", 0.3386, 0.1713, 0.6076], ["Ga", 0.5092, 0.5062, 0.6034], ["Ga", 0.6726, 0.8351, 0.6025], ["Ga", 0.5071, 0.0041, 0.6086], ["Ga", 0.6774, 0.3391, 0.6057], ["Ga", 0.833, 0.6699, 0.6075], ["Ga", 0.8368, 0.1679, 0.6074], ["N", 0.1767, 0.6744, 0.5928], ["N", 0.338, 0.0034, 0.5938], ["N", 0.1722, 0.1696, 0.5917], ["N", 0.3365, 0.5041, 0.5925], ["N", 0.5054, 0.8387, 0.5919], ["N", 0.5057, 0.3359, 0.5924], ["N", 0.673, 0.6694, 0.5894], ["N", 0.8395, 0.0052, 0.5917], ["N", 0.6719, 0.1685, 0.5923], ["N", 0.8428, 0.5085, 0.5925], ["N", 0.0027, 0.8349, 0.5935], ["N", 0.0013, 0.3352, 0.5912], ["Ga", 0.1684, 0.6686, 0.5507], ["Ga", 0.3341, 0.9998, 0.5512], ["Ga", 0.1675, 0.1648, 0.5492], ["Ga", 0.3354, 0.5029, 0.5493], ["Ga", 0.5001, 0.8346, 0.5501], ["Ga", 0.5006, 0.3327, 0.5502], ["Ga", 0.6685, 0.6673, 0.5486], ["Ga", 0.8347, 0.0014, 0.5499], ["Ga", 0.6667, 0.166, 0.5505], ["Ga", 0.8344, 0.5018, 0.5503], ["Ga", 0.0002, 0.8326, 0.5509], ["Ga", 0.9977, 0.3332, 0.549], ["N", 0.0, 0.5, 0.5361], ["N", 0.1667, 0.8333, 0.5361], ["N", 0.0, 0.0, 0.5361], ["N", 0.1667, 0.3333, 0.5361], ["N", 0.3333, 0.6667, 0.5361], ["N", 0.3333, 0.1667, 0.5361], ["N", 0.5, 0.5, 0.5361], ["N", 0.6667, 0.8333, 0.5361], ["N", 0.5, 0.0, 0.5361], ["N", 0.6667, 0.3333, 0.5361], ["N", 0.8333, 0.6667, 0.5361], ["N", 0.8333, 0.1667, 0.5361], ["Ga", 0.0, 0.5, 0.4938], ["Ga", 0.1667, 0.8333, 0.4938], ["Ga", 0.0, 0.0, 0.4938], ["Ga", 0.1667, 0.3333, 0.4938], ["Ga", 0.3333, 0.6667, 0.4938], ["Ga", 0.3333, 0.1667, 0.4938], ["Ga", 0.5, 0.5, 0.4938], ["Ga", 0.6667, 0.8333, 0.4938], ["Ga", 0.5, 0.0, 0.4938], ["Ga", 0.6667, 0.3333, 0.4938], ["Ga", 0.8333, 0.6667, 0.4938], ["Ga", 0.8333, 0.1667, 0.4938], ["N", 0.1667, 0.6667, 0.48], ["N", 0.3333, 1.0, 0.48], ["N", 0.1667, 0.1667, 0.48], ["N", 0.3333, 0.5, 0.48], ["N", 0.5, 0.8333, 0.48], ["N", 0.5, 0.3333, 0.48], ["N", 0.6667, 0.6667, 0.48], ["N", 0.8333, 1.0, 0.48], ["N", 0.6667, 0.1667, 0.48], ["N", 0.8333, 0.5, 0.48], ["N", 0.0, 0.8333, 0.48], ["N", 1.0, 0.3333, 0.48], ["Ga", 0.1667, 0.6667, 0.4377], ["Ga", 0.3333, 1.0, 0.4377], ["Ga", 0.1667, 0.1667, 0.4377], ["Ga", 0.3333, 0.5, 0.4377], ["Ga", 0.5, 0.8333, 0.4377], ["Ga", 0.5, 0.3333, 0.4377], ["Ga", 0.6667, 0.6667, 0.4377], ["Ga", 0.8333, 1.0, 0.4377], ["Ga", 0.6667, 0.1667, 0.4377], ["Ga", 0.8333, 0.5, 0.4377], ["Ga", 0.0, 0.8333, 0.4377], ["Ga", 1.0, 0.3333, 0.4377], ["N", 0.0, 0.5, 0.4239], ["N", 0.1667, 0.8333, 0.4239], ["N", 0.0, 0.0, 0.4239], ["N", 0.1667, 0.3333, 0.4239], ["N", 0.3333, 0.6667, 0.4239], ["N", 0.3333, 0.1667, 0.4239], ["N", 0.5, 0.5, 0.4239], ["N", 0.6667, 0.8333, 0.4239], ["N", 0.5, 0.0, 0.4239], ["N", 0.6667, 0.3333, 0.4239], ["N", 0.8333, 0.6667, 0.4239], ["N", 0.8333, 0.1667, 0.4239], ["Ga", 0.0, 0.5, 0.3816], ["Ga", 0.1667, 0.8333, 0.3816], ["Ga", 0.0, 0.0, 0.3816], ["Ga", 0.1667, 0.3333, 0.3816], ["Ga", 0.3333, 0.6667, 0.3816], ["Ga", 0.3333, 0.1667, 0.3816], ["Ga", 0.5, 0.5, 0.3816], ["Ga", 0.6667, 0.8333, 0.3816], ["Ga", 0.5, 0.0, 0.3816], ["Ga", 0.6667, 0.3333, 0.3816], ["Ga", 0.8333, 0.6667, 0.3816], ["Ga", 0.8333, 0.1667, 0.3816], ["N", 0.1667, 0.6667, 0.3678], ["N", 0.3333, 1.0, 0.3678], ["N", 0.1667, 0.1667, 0.3678], ["N", 0.3333, 0.5, 0.3678], ["N", 0.5, 0.8333, 0.3678], ["N", 0.5, 0.3333, 0.3678], ["N", 0.6667, 0.6667, 0.3678], ["N", 0.8333, 1.0, 0.3678], ["N", 0.6667, 0.1667, 0.3678], ["N", 0.8333, 0.5, 0.3678], ["N", 0.0, 0.8333, 0.3678], ["N", 1.0, 0.3333, 0.3678], ["H", 0.3333, 1.0, 0.3458], ["H", 0.1667, 0.1667, 0.3458], ["H", 0.3333, 0.5, 0.3458], ["H", 0.5, 0.8333, 0.3458], ["H", 0.6667, 0.6667, 0.3458], ["H", 0.6667, 0.1667, 0.3458], ["H", 0.8333, 0.5, 0.3458], ["H", 0.0, 0.8333, 0.3458], ["H", 1.0, 0.3333, 0.3458], ["Ga", 0.9975, 0.4969, 0.9973], ["Ga", 0.1658, 0.8296, 0.9986], ["Ga", 0.01, 0.0038, 0.9985], ["Ga", 0.1598, 0.3246, 0.9974], ["Ga", 0.3348, 0.659, 0.9987], ["Ga", 0.3397, 0.1712, 0.0053], ["Ga", 0.5024, 0.501, 0.0032], ["Ga", 0.6706, 0.8366, 0.999], ["Ga", 0.4968, 0.0014, 0.9991], ["Ga", 0.6709, 0.3322, 0.0031], ["Ga", 0.8326, 0.6698, 0.0005], ["Ga", 0.8315, 0.1637, 0.9975], ["N", 0.1669, 0.6627, 0.0122], ["N", 0.3298, 0.9973, 0.0143], ["N", 0.1696, 0.1686, 0.0141], ["N", 0.3288, 0.4904, 0.0134], ["N", 0.4987, 0.832, 0.0124], ["N", 0.5068, 0.3373, 0.0172], ["N", 0.6656, 0.6694, 0.0145], ["N", 0.8412, 0.0026, 0.0128], ["N", 0.6666, 0.1635, 0.0141], ["N", 0.8368, 0.5028, 0.0137], ["N", 0.0033, 0.8353, 0.0133], ["N", 0.9989, 0.3319, 0.0121], ["Ga", 0.1665, 0.6658, 0.055], ["Ga", 0.3328, 0.9982, 0.0564], ["Ga", 0.1657, 0.1671, 0.0563], ["Ga", 0.3317, 0.4982, 0.0558], ["Ga", 0.4998, 0.8329, 0.0551], ["Ga", 0.5015, 0.3344, 0.0581], ["Ga", 0.667, 0.6679, 0.0564], ["Ga", 0.8348, 0.0008, 0.0552], ["Ga", 0.6669, 0.1655, 0.0561], ["Ga", 0.8349, 0.501, 0.056], ["Ga", 0.0012, 0.8345, 0.0556], ["Ga", 0.9998, 0.3332, 0.0549], ["N", 0.0, 0.5, 0.0699], ["N", 0.1667, 0.8333, 0.0699], ["N", 0.0, 0.0, 0.0699], ["N", 0.1667, 0.3333, 0.0699], ["N", 0.3333, 0.6667, 0.0699], ["N", 0.3333, 0.1667, 0.0699], ["N", 0.5, 0.5, 0.0699], ["N", 0.6667, 0.8333, 0.0699], ["N", 0.5, 0.0, 0.0699], ["N", 0.6667, 0.3333, 0.0699], ["N", 0.8333, 0.6667, 0.0699], ["N", 0.8333, 0.1667, 0.0699], ["Ga", 0.0, 0.5, 0.1122], ["Ga", 0.1667, 0.8333, 0.1122], ["Ga", 0.0, 0.0, 0.1122], ["Ga", 0.1667, 0.3333, 0.1122], ["Ga", 0.3333, 0.6667, 0.1122], ["Ga", 0.3333, 0.1667, 0.1122], ["Ga", 0.5, 0.5, 0.1122], ["Ga", 0.6667, 0.8333, 0.1122], ["Ga", 0.5, 0.0, 0.1122], ["Ga", 0.6667, 0.3333, 0.1122], ["Ga", 0.8333, 0.6667, 0.1122], ["Ga", 0.8333, 0.1667, 0.1122], ["N", 0.1667, 0.6667, 0.126], ["N", 0.3333, 1.0, 0.126], ["N", 0.1667, 0.1667, 0.126], ["N", 0.3333, 0.5, 0.126], ["N", 0.5, 0.8333, 0.126], ["N", 0.5, 0.3333, 0.126], ["N", 0.6667, 0.6667, 0.126], ["N", 0.8333, 1.0, 0.126], ["N", 0.6667, 0.1667, 0.126], ["N", 0.8333, 0.5, 0.126], ["N", 0.0, 0.8333, 0.126], ["N", 1.0, 0.3333, 0.126], ["Ga", 0.1667, 0.6667, 0.1683], ["Ga", 0.3333, 1.0, 0.1683], ["Ga", 0.1667, 0.1667, 0.1683], ["Ga", 0.3333, 0.5, 0.1683], ["Ga", 0.5, 0.8333, 0.1683], ["Ga", 0.5, 0.3333, 0.1683], ["Ga", 0.6667, 0.6667, 0.1683], ["Ga", 0.8333, 1.0, 0.1683], ["Ga", 0.6667, 0.1667, 0.1683], ["Ga", 0.8333, 0.5, 0.1683], ["Ga", 0.0, 0.8333, 0.1683], ["Ga", 1.0, 0.3333, 0.1683], ["N", 0.0, 0.5, 0.1821], ["N", 0.1667, 0.8333, 0.1821], ["N", 0.0, 0.0, 0.1821], ["N", 0.1667, 0.3333, 0.1821], ["N", 0.3333, 0.6667, 0.1821], ["N", 0.3333, 0.1667, 0.1821], ["N", 0.5, 0.5, 0.1821], ["N", 0.6667, 0.8333, 0.1821], ["N", 0.5, 0.0, 0.1821], ["N", 0.6667, 0.3333, 0.1821], ["N", 0.8333, 0.6667, 0.1821], ["N", 0.8333, 0.1667, 0.1821], ["Ga", 0.0, 0.5, 0.2244], ["Ga", 0.1667, 0.8333, 0.2244], ["Ga", 0.0, 0.0, 0.2244], ["Ga", 0.1667, 0.3333, 0.2244], ["Ga", 0.3333, 0.6667, 0.2244], ["Ga", 0.3333, 0.1667, 0.2244], ["Ga", 0.5, 0.5, 0.2244], ["Ga", 0.6667, 0.8333, 0.2244], ["Ga", 0.5, 0.0, 0.2244], ["Ga", 0.6667, 0.3333, 0.2244], ["Ga", 0.8333, 0.6667, 0.2244], ["Ga", 0.8333, 0.1667, 0.2244], ["N", 0.1667, 0.6667, 0.2382], ["N", 0.3333, 1.0, 0.2382], ["N", 0.1667, 0.1667, 0.2382], ["N", 0.3333, 0.5, 0.2382], ["N", 0.5, 0.8333, 0.2382], ["N", 0.5, 0.3333, 0.2382], ["N", 0.6667, 0.6667, 0.2382], ["N", 0.8333, 1.0, 0.2382], ["N", 0.6667, 0.1667, 0.2382], ["N", 0.8333, 0.5, 0.2382], ["N", 0.0, 0.8333, 0.2382], ["N", 1.0, 0.3333, 0.2382], ["H", 0.3333, 1.0, 0.2602], ["H", 0.1667, 0.1667, 0.2602], ["H", 0.3333, 0.5, 0.2602], ["H", 0.5, 0.8333, 0.2602], ["H", 0.6667, 0.6667, 0.2602], ["H", 0.6667, 0.1667, 0.2602], ["H", 0.8333, 0.5, 0.2602], ["H", 0.0, 0.8333, 0.2602], ["H", 1.0, 0.3333, 0.2602], ["O", 0.9781, 0.2763, 0.8625], ["B", 0.3145, 0.8463, 0.7948], ["O", 0.975, 0.5655, 0.6972], ["B", 0.5453, 0.0465, 0.7899], ["O", 0.3647, 0.4702, 0.8428], ["O", 0.1818, 0.2515, 0.6918], ["O", 0.8571, 0.0774, 0.764], ["O", 0.5626, 0.1402, 0.7695], ["O", 0.2469, 0.8053, 0.7124], ["O", 0.6292, 0.4165, 0.8987], ["O", 0.1643, 0.833, 0.6488], ["O", 0.4582, 0.8974, 0.7854], ["O", 0.2926, 0.5682, 0.7035], ["O", 0.3919, 0.2143, 0.9659], ["Y", 0.6629, 0.3223, 0.803], ["O", 0.0596, 0.0233, 0.9577], ["O", 0.4808, 0.5949, 0.8957], ["Y", 0.5272, 0.2013, 0.6713], ["O", 0.6786, 0.8124, 0.6415], ["B", 0.3633, 0.9364, 0.7106], ["O", 0.6877, 0.8599, 0.9602], ["O", 0.2082, 0.7386, 0.8804], ["O", 0.327, 0.989, 0.8892], ["O", 0.8245, 0.6872, 0.962], ["O", 0.5015, 0.7743, 0.865], ["Y", 0.7139, 0.1403, 0.7325], ["Y", 0.8204, 0.6599, 0.6945], ["O", 0.4888, 0.9402, 0.7161], ["O", 0.0451, 0.8901, 0.8517], ["Y", 0.6203, 0.8883, 0.8267], ["O", 0.8663, 0.1796, 0.6466], ["O", 0.5515, 0.4009, 0.6913], ["B", 0.0072, 0.5843, 0.7263], ["Y", 0.1605, 0.3737, 0.7289], ["O", 0.5818, 0.7657, 0.746], ["O", 0.6754, 0.8342, 0.902], ["Y", 0.2842, 0.3518, 0.8052], ["O", 0.9093, 0.4672, 0.898], ["O", 0.5027, 0.3937, 0.7967], ["Y", 0.5674, 0.8655, 0.6742], ["O", 0.4273, 0.4311, 0.7288], ["O", 0.5296, 0.5499, 0.6417], ["O", 0.4817, 0.0198, 0.9602], ["O", 0.9093, 0.7263, 0.908], ["Y", 0.1681, 0.0024, 0.6745], ["O", 0.6302, 0.6813, 0.6839], ["Y", 0.3047, 0.0288, 0.9379], ["B", 0.9246, 0.2135, 0.7734], ["B", 0.892, 0.6562, 0.7655], ["O", 0.5267, 0.0109, 0.6484], ["O", 0.3396, 0.1774, 0.6472], ["B", 0.6559, 0.6768, 0.6529], ["O", 0.1282, 0.2798, 0.9561], ["O", 0.2923, 0.9265, 0.8128], ["O", 0.6942, 0.2613, 0.7019], ["O", 0.3172, 0.6044, 0.9602], ["O", 0.2323, 0.1902, 0.9217], ["O", 0.8522, 0.3662, 0.835], ["Y", 0.3867, 0.4533, 0.6792], ["O", 0.2233, 0.7218, 0.7834], ["Y", 0.8715, 0.3525, 0.6724], ["O", 0.177, 0.827, 0.9585], ["Y", 0.1821, 0.6502, 0.935], ["Y", 0.0053, 0.0903, 0.8639], ["O", 0.986, 0.1028, 0.9159], ["Y", 0.0439, 0.4999, 0.7885], ["Y", 0.3617, 0.717, 0.7438], ["O", 0.0679, 0.2917, 0.7785], ["O", 0.6147, 0.0864, 0.8154], ["O", 0.0432, 0.5025, 0.6442], ["O", 0.387, 0.8418, 0.9149], ["O", 0.0275, 0.0236, 0.6452], ["Y", 0.1903, 0.6677, 0.6721], ["B", 0.9739, 0.3729, 0.8451], ["O", 0.8111, 0.1626, 0.9587], ["Y", 0.2824, 0.575, 0.8672], ["B", 0.5131, 0.3405, 0.9629], ["Y", 0.7109, 0.2965, 0.8759], ["O", 0.1888, 0.1727, 0.8355], ["O", 0.748, 0.9916, 0.7036], ["Y", 0.8016, 0.89, 0.738], ["O", 0.3691, 0.6933, 0.6478], ["O", 0.6365, 0.7204, 0.8087], ["B", 0.558, 0.7379, 0.8886], ["O", 0.7047, 0.3409, 0.6442], ["O", 0.6742, 0.5358, 0.7329], ["Y", 0.3306, 0.4369, 0.9318], ["O", 0.5365, 0.2672, 0.8453], ["O", 0.0989, 0.4904, 0.8354], ["O", 0.1828, 0.4762, 0.9082], ["O", 0.7796, 0.6029, 0.8459], ["Y", 0.6244, 0.9858, 0.9334], ["O", 0.7318, 0.1569, 0.9033], ["O", 0.0792, 0.5342, 0.7407], ["Y", 0.854, 0.7876, 0.8191], ["Y", 0.8522, 0.858, 0.9332], ["Y", 0.5594, 0.4785, 0.859], ["B", 0.3143, 0.8589, 0.8932], ["Y", 0.7994, 0.5223, 0.932], ["O", 0.9551, 0.6632, 0.7392], ["Y", 0.5531, 0.58, 0.769], ["O", 0.8533, 0.287, 0.7741], ["O", 0.7849, 0.6658, 0.647], ["O", 0.3212, 0.5232, 0.7711], ["Y", 0.9761, 0.6741, 0.871], ["Y", 0.2845, 0.051, 0.8459], ["O", 0.8333, 0.963, 0.8365], ["B", 0.5516, 0.4479, 0.7185], ["O", 0.9817, 0.4914, 0.9568], ["O", 0.9506, 0.2697, 0.7092], ["O", 0.3555, 0.0494, 0.7018], ["O", 0.6416, 0.3506, 0.9631], ["B", 0.1039, 0.1463, 0.9373], ["O", 0.8733, 0.5595, 0.7862], ["O", 0.502, 0.4602, 0.9624], ["Y", 0.9455, 0.2935, 0.9233], ["O", 0.9481, 0.8928, 0.7024], ["O", 0.8556, 0.757, 0.7702], ["Y", 0.9505, 0.1043, 0.6798]]}, "structure_after_r2scan": {"lattice_angstrom": [[9.567, 5.524, 0.0], [-9.567, 5.524, 0.0], [0.0, 0.0, 46.301]], "sites_fractional": [["Ga", 0.0047, 0.5028, 0.6059], ["Ga", 0.1664, 0.8332, 0.6077], ["Ga", 0.9993, 0.0003, 0.6068], ["Ga", 0.1647, 0.3324, 0.5981], ["Ga", 0.3396, 0.671, 0.6084], ["Ga", 0.3333, 0.1665, 0.6074], ["Ga", 0.5054, 0.5035, 0.6036], ["Ga", 0.6688, 0.8336, 0.6027], ["Ga", 0.5026, 0.0021, 0.6087], ["Ga", 0.6729, 0.3361, 0.6062], ["Ga", 0.8285, 0.668, 0.6078], ["Ga", 0.8333, 0.1651, 0.6074], ["N", 0.1725, 0.6698, 0.5929], ["N", 0.3341, 0.9999, 0.5934], ["N", 0.168, 0.1666, 0.5916], ["N", 0.3335, 0.5014, 0.5924], ["N", 0.5008, 0.8358, 0.5923], ["N", 0.5017, 0.3331, 0.5927], ["N", 0.6695, 0.6678, 0.5896], ["N", 0.8362, 0.0027, 0.5918], ["N", 0.6685, 0.1664, 0.5925], ["N", 0.8382, 0.5061, 0.5929], ["N", 0.9988, 0.8322, 0.5934], ["N", 0.9979, 0.3327, 0.5914], ["Ga", 0.168, 0.6679, 0.5508], ["Ga", 0.3338, 0.9994, 0.5511], ["Ga", 0.1671, 0.1645, 0.5493], ["Ga", 0.335, 0.5026, 0.5494], ["Ga", 0.4995, 0.8344, 0.5504], ["Ga", 0.5003, 0.3324, 0.5504], ["Ga", 0.6683, 0.6672, 0.5488], ["Ga", 0.8343, 0.0012, 0.55], ["Ga", 0.6663, 0.1658, 0.5507], ["Ga", 0.8338, 0.5016, 0.5506], ["Ga", 0.9995, 0.8323, 0.5509], ["Ga", 0.9973, 0.333, 0.5492], ["N", 0.0, 0.5, 0.5361], ["N", 0.1667, 0.8333, 0.5361], ["N", 0.0, 0.0, 0.5361], ["N", 0.1667, 0.3333, 0.5361], ["N", 0.3333, 0.6667, 0.5361], ["N", 0.3333, 0.1667, 0.5361], ["N", 0.5, 0.5, 0.5361], ["N", 0.6667, 0.8333, 0.5361], ["N", 0.5, 0.0, 0.5361], ["N", 0.6667, 0.3333, 0.5361], ["N", 0.8333, 0.6667, 0.5361], ["N", 0.8333, 0.1667, 0.5361], ["Ga", 0.0, 0.5, 0.4938], ["Ga", 0.1667, 0.8333, 0.4938], ["Ga", 0.0, 0.0, 0.4938], ["Ga", 0.1667, 0.3333, 0.4938], ["Ga", 0.3333, 0.6667, 0.4938], ["Ga", 0.3333, 0.1667, 0.4938], ["Ga", 0.5, 0.5, 0.4938], ["Ga", 0.6667, 0.8333, 0.4938], ["Ga", 0.5, 0.0, 0.4938], ["Ga", 0.6667, 0.3333, 0.4938], ["Ga", 0.8333, 0.6667, 0.4938], ["Ga", 0.8333, 0.1667, 0.4938], ["N", 0.1667, 0.6667, 0.48], ["N", 0.3333, 1.0, 0.48], ["N", 0.1667, 0.1667, 0.48], ["N", 0.3333, 0.5, 0.48], ["N", 0.5, 0.8333, 0.48], ["N", 0.5, 0.3333, 0.48], ["N", 0.6667, 0.6667, 0.48], ["N", 0.8333, 1.0, 0.48], ["N", 0.6667, 0.1667, 0.48], ["N", 0.8333, 0.5, 0.48], ["N", 0.0, 0.8333, 0.48], ["N", 1.0, 0.3333, 0.48], ["Ga", 0.1667, 0.6667, 0.4377], ["Ga", 0.3333, 1.0, 0.4377], ["Ga", 0.1667, 0.1667, 0.4377], ["Ga", 0.3333, 0.5, 0.4377], ["Ga", 0.5, 0.8333, 0.4377], ["Ga", 0.5, 0.3333, 0.4377], ["Ga", 0.6667, 0.6667, 0.4377], ["Ga", 0.8333, 1.0, 0.4377], ["Ga", 0.6667, 0.1667, 0.4377], ["Ga", 0.8333, 0.5, 0.4377], ["Ga", 0.0, 0.8333, 0.4377], ["Ga", 1.0, 0.3333, 0.4377], ["N", 0.0, 0.5, 0.4239], ["N", 0.1667, 0.8333, 0.4239], ["N", 0.0, 0.0, 0.4239], ["N", 0.1667, 0.3333, 0.4239], ["N", 0.3333, 0.6667, 0.4239], ["N", 0.3333, 0.1667, 0.4239], ["N", 0.5, 0.5, 0.4239], ["N", 0.6667, 0.8333, 0.4239], ["N", 0.5, 0.0, 0.4239], ["N", 0.6667, 0.3333, 0.4239], ["N", 0.8333, 0.6667, 0.4239], ["N", 0.8333, 0.1667, 0.4239], ["Ga", 0.0, 0.5, 0.3816], ["Ga", 0.1667, 0.8333, 0.3816], ["Ga", 0.0, 0.0, 0.3816], ["Ga", 0.1667, 0.3333, 0.3816], ["Ga", 0.3333, 0.6667, 0.3816], ["Ga", 0.3333, 0.1667, 0.3816], ["Ga", 0.5, 0.5, 0.3816], ["Ga", 0.6667, 0.8333, 0.3816], ["Ga", 0.5, 0.0, 0.3816], ["Ga", 0.6667, 0.3333, 0.3816], ["Ga", 0.8333, 0.6667, 0.3816], ["Ga", 0.8333, 0.1667, 0.3816], ["N", 0.1667, 0.6667, 0.3678], ["N", 0.3333, 1.0, 0.3678], ["N", 0.1667, 0.1667, 0.3678], ["N", 0.3333, 0.5, 0.3678], ["N", 0.5, 0.8333, 0.3678], ["N", 0.5, 0.3333, 0.3678], ["N", 0.6667, 0.6667, 0.3678], ["N", 0.8333, 1.0, 0.3678], ["N", 0.6667, 0.1667, 0.3678], ["N", 0.8333, 0.5, 0.3678], ["N", 0.0, 0.8333, 0.3678], ["N", 1.0, 0.3333, 0.3678], ["H", 0.3333, 1.0, 0.3458], ["H", 0.1667, 0.1667, 0.3458], ["H", 0.3333, 0.5, 0.3458], ["H", 0.5, 0.8333, 0.3458], ["H", 0.6667, 0.6667, 0.3458], ["H", 0.6667, 0.1667, 0.3458], ["H", 0.8333, 0.5, 0.3458], ["H", 0.0, 0.8333, 0.3458], ["H", 1.0, 0.3333, 0.3458], ["Ga", 0.995, 0.4967, 0.9975], ["Ga", 0.163, 0.8293, 0.9989], ["Ga", 0.0068, 0.0031, 0.9988], ["Ga", 0.1569, 0.3243, 0.9977], ["Ga", 0.3313, 0.6591, 0.9985], ["Ga", 0.3369, 0.1705, 0.005], ["Ga", 0.5, 0.501, 0.0031], ["Ga", 0.6663, 0.8365, 0.9993], ["Ga", 0.4941, 0.0013, 0.9996], ["Ga", 0.6683, 0.3324, 0.003], ["Ga", 0.8298, 0.6699, 0.0008], ["Ga", 0.8287, 0.1633, 0.9978], ["N", 0.1643, 0.6625, 0.0123], ["N", 0.3272, 0.9974, 0.0145], ["N", 0.1674, 0.1683, 0.0141], ["N", 0.3268, 0.491, 0.0132], ["N", 0.4949, 0.8316, 0.0126], ["N", 0.5041, 0.337, 0.0169], ["N", 0.6626, 0.6692, 0.0146], ["N", 0.8383, 0.002, 0.013], ["N", 0.6642, 0.1641, 0.0142], ["N", 0.8342, 0.5026, 0.0137], ["N", 0.0007, 0.8351, 0.0135], ["N", 0.9964, 0.3318, 0.0123], ["Ga", 0.1662, 0.6659, 0.055], ["Ga", 0.3325, 0.9984, 0.0564], ["Ga", 0.1655, 0.1671, 0.0563], ["Ga", 0.3314, 0.4984, 0.0557], ["Ga", 0.4992, 0.8328, 0.0552], ["Ga", 0.5012, 0.3344, 0.058], ["Ga", 0.6666, 0.6678, 0.0564], ["Ga", 0.8345, 0.0007, 0.0552], ["Ga", 0.6667, 0.1657, 0.0561], ["Ga", 0.8346, 0.501, 0.056], ["Ga", 0.0009, 0.8345, 0.0557], ["Ga", 0.9994, 0.3332, 0.055], ["N", 0.0, 0.5, 0.0699], ["N", 0.1667, 0.8333, 0.0699], ["N", 0.0, 0.0, 0.0699], ["N", 0.1667, 0.3333, 0.0699], ["N", 0.3333, 0.6667, 0.0699], ["N", 0.3333, 0.1667, 0.0699], ["N", 0.5, 0.5, 0.0699], ["N", 0.6667, 0.8333, 0.0699], ["N", 0.5, 0.0, 0.0699], ["N", 0.6667, 0.3333, 0.0699], ["N", 0.8333, 0.6667, 0.0699], ["N", 0.8333, 0.1667, 0.0699], ["Ga", 0.0, 0.5, 0.1122], ["Ga", 0.1667, 0.8333, 0.1122], ["Ga", 0.0, 0.0, 0.1122], ["Ga", 0.1667, 0.3333, 0.1122], ["Ga", 0.3333, 0.6667, 0.1122], ["Ga", 0.3333, 0.1667, 0.1122], ["Ga", 0.5, 0.5, 0.1122], ["Ga", 0.6667, 0.8333, 0.1122], ["Ga", 0.5, 0.0, 0.1122], ["Ga", 0.6667, 0.3333, 0.1122], ["Ga", 0.8333, 0.6667, 0.1122], ["Ga", 0.8333, 0.1667, 0.1122], ["N", 0.1667, 0.6667, 0.126], ["N", 0.3333, 1.0, 0.126], ["N", 0.1667, 0.1667, 0.126], ["N", 0.3333, 0.5, 0.126], ["N", 0.5, 0.8333, 0.126], ["N", 0.5, 0.3333, 0.126], ["N", 0.6667, 0.6667, 0.126], ["N", 0.8333, 1.0, 0.126], ["N", 0.6667, 0.1667, 0.126], ["N", 0.8333, 0.5, 0.126], ["N", 0.0, 0.8333, 0.126], ["N", 1.0, 0.3333, 0.126], ["Ga", 0.1667, 0.6667, 0.1683], ["Ga", 0.3333, 1.0, 0.1683], ["Ga", 0.1667, 0.1667, 0.1683], ["Ga", 0.3333, 0.5, 0.1683], ["Ga", 0.5, 0.8333, 0.1683], ["Ga", 0.5, 0.3333, 0.1683], ["Ga", 0.6667, 0.6667, 0.1683], ["Ga", 0.8333, 1.0, 0.1683], ["Ga", 0.6667, 0.1667, 0.1683], ["Ga", 0.8333, 0.5, 0.1683], ["Ga", 0.0, 0.8333, 0.1683], ["Ga", 1.0, 0.3333, 0.1683], ["N", 0.0, 0.5, 0.1821], ["N", 0.1667, 0.8333, 0.1821], ["N", 0.0, 0.0, 0.1821], ["N", 0.1667, 0.3333, 0.1821], ["N", 0.3333, 0.6667, 0.1821], ["N", 0.3333, 0.1667, 0.1821], ["N", 0.5, 0.5, 0.1821], ["N", 0.6667, 0.8333, 0.1821], ["N", 0.5, 0.0, 0.1821], ["N", 0.6667, 0.3333, 0.1821], ["N", 0.8333, 0.6667, 0.1821], ["N", 0.8333, 0.1667, 0.1821], ["Ga", 0.0, 0.5, 0.2244], ["Ga", 0.1667, 0.8333, 0.2244], ["Ga", 0.0, 0.0, 0.2244], ["Ga", 0.1667, 0.3333, 0.2244], ["Ga", 0.3333, 0.6667, 0.2244], ["Ga", 0.3333, 0.1667, 0.2244], ["Ga", 0.5, 0.5, 0.2244], ["Ga", 0.6667, 0.8333, 0.2244], ["Ga", 0.5, 0.0, 0.2244], ["Ga", 0.6667, 0.3333, 0.2244], ["Ga", 0.8333, 0.6667, 0.2244], ["Ga", 0.8333, 0.1667, 0.2244], ["N", 0.1667, 0.6667, 0.2382], ["N", 0.3333, 1.0, 0.2382], ["N", 0.1667, 0.1667, 0.2382], ["N", 0.3333, 0.5, 0.2382], ["N", 0.5, 0.8333, 0.2382], ["N", 0.5, 0.3333, 0.2382], ["N", 0.6667, 0.6667, 0.2382], ["N", 0.8333, 1.0, 0.2382], ["N", 0.6667, 0.1667, 0.2382], ["N", 0.8333, 0.5, 0.2382], ["N", 0.0, 0.8333, 0.2382], ["N", 1.0, 0.3333, 0.2382], ["H", 0.3333, 1.0, 0.2602], ["H", 0.1667, 0.1667, 0.2602], ["H", 0.3333, 0.5, 0.2602], ["H", 0.5, 0.8333, 0.2602], ["H", 0.6667, 0.6667, 0.2602], ["H", 0.6667, 0.1667, 0.2602], ["H", 0.8333, 0.5, 0.2602], ["H", 0.0, 0.8333, 0.2602], ["H", 1.0, 0.3333, 0.2602], ["O", 0.9511, 0.2702, 0.8654], ["B", 0.2736, 0.8324, 0.7952], ["O", 0.9586, 0.5552, 0.6975], ["B", 0.5084, 0.0333, 0.789], ["O", 0.3642, 0.4692, 0.845], ["O", 0.1687, 0.2618, 0.6897], ["O", 0.8357, 0.0538, 0.7635], ["O", 0.5321, 0.1269, 0.7681], ["O", 0.2233, 0.8023, 0.7118], ["O", 0.6306, 0.4215, 0.8987], ["O", 0.1545, 0.8223, 0.6478], ["O", 0.4163, 0.885, 0.7851], ["O", 0.2732, 0.5672, 0.7044], ["O", 0.389, 0.2117, 0.9655], ["Y", 0.631, 0.313, 0.8002], ["O", 0.051, 0.0231, 0.9581], ["O", 0.4722, 0.6003, 0.8975], ["Y", 0.5116, 0.2009, 0.672], ["O", 0.667, 0.8106, 0.6418], ["B", 0.3444, 0.9308, 0.7104], ["O", 0.6764, 0.8588, 0.9605], ["O", 0.1975, 0.7334, 0.8794], ["O", 0.2992, 0.9833, 0.8873], ["O", 0.8187, 0.688, 0.9624], ["O", 0.4874, 0.7742, 0.866], ["Y", 0.6938, 0.1256, 0.7325], ["Y", 0.8021, 0.6457, 0.6941], ["O", 0.4669, 0.9284, 0.7158], ["O", 0.0233, 0.8954, 0.8523], ["Y", 0.5961, 0.8838, 0.8266], ["O", 0.856, 0.1729, 0.6467], ["O", 0.535, 0.4007, 0.6916], ["B", 0.9856, 0.5718, 0.7267], ["Y", 0.1441, 0.3657, 0.7289], ["O", 0.5525, 0.7564, 0.7466], ["O", 0.6668, 0.841, 0.9021], ["Y", 0.2542, 0.354, 0.8079], ["O", 0.9135, 0.4818, 0.8979], ["O", 0.4661, 0.3759, 0.7951], ["Y", 0.5512, 0.8587, 0.6746], ["O", 0.4049, 0.4301, 0.7283], ["O", 0.5219, 0.5483, 0.6418], ["O", 0.4764, 0.0185, 0.9609], ["O", 0.898, 0.7307, 0.9083], ["Y", 0.1518, 0.983, 0.674], ["O", 0.619, 0.6807, 0.6841], ["Y", 0.3, 0.0249, 0.9373], ["B", 0.9017, 0.1907, 0.7726], ["B", 0.8594, 0.6337, 0.7653], ["O", 0.5138, 0.0053, 0.6486], ["O", 0.3239, 0.1609, 0.6467], ["B", 0.646, 0.6763, 0.653], ["O", 0.1213, 0.2805, 0.9566], ["O", 0.2521, 0.919, 0.8117], ["O", 0.6774, 0.2519, 0.7026], ["O", 0.3086, 0.6057, 0.9598], ["O", 0.2241, 0.1895, 0.9225], ["O", 0.8674, 0.3828, 0.8328], ["Y", 0.371, 0.4619, 0.6788], ["O", 0.1833, 0.7028, 0.7863], ["Y", 0.8562, 0.3408, 0.6731], ["O", 0.1707, 0.8261, 0.9588], ["Y", 0.1725, 0.6496, 0.9344], ["Y", 0.9777, 0.0806, 0.8656], ["O", 0.977, 0.1043, 0.9168], ["Y", 0.0113, 0.4752, 0.789], ["Y", 0.3327, 0.7095, 0.7448], ["O", 0.045, 0.2733, 0.7772], ["O", 0.5769, 0.0731, 0.8147], ["O", 0.0265, 0.494, 0.6447], ["O", 0.3712, 0.8532, 0.9148], ["O", 0.0164, 0.016, 0.6455], ["Y", 0.1741, 0.658, 0.6723], ["B", 0.9728, 0.3633, 0.8441], ["O", 0.8055, 0.1611, 0.9591], ["Y", 0.2738, 0.5695, 0.8676], ["B", 0.5086, 0.3393, 0.9627], ["Y", 0.7222, 0.3099, 0.8743], ["O", 0.161, 0.174, 0.8379], ["O", 0.7309, 0.9815, 0.7033], ["Y", 0.7725, 0.8664, 0.7364], ["O", 0.3535, 0.676, 0.6485], ["O", 0.614, 0.716, 0.8092], ["B", 0.5475, 0.7418, 0.8895], ["O", 0.6917, 0.3364, 0.645], ["O", 0.6515, 0.5392, 0.7331], ["Y", 0.3226, 0.4366, 0.9321], ["O", 0.5521, 0.2888, 0.8443], ["O", 0.1063, 0.4504, 0.832], ["O", 0.173, 0.4729, 0.9084], ["O", 0.7753, 0.6127, 0.8456], ["Y", 0.6189, 0.9909, 0.9336], ["O", 0.7212, 0.1687, 0.9049], ["O", 0.0572, 0.5226, 0.7415], ["Y", 0.8337, 0.7913, 0.8184], ["Y", 0.843, 0.8597, 0.9343], ["Y", 0.5588, 0.483, 0.8598], ["B", 0.2967, 0.8585, 0.892], ["Y", 0.7952, 0.5248, 0.9321], ["O", 0.9287, 0.647, 0.7393], ["Y", 0.5234, 0.57, 0.7697], ["O", 0.8264, 0.2601, 0.7738], ["O", 0.7764, 0.6653, 0.6471], ["O", 0.2958, 0.518, 0.772], ["Y", 0.966, 0.683, 0.8712], ["Y", 0.2513, 0.0457, 0.845], ["O", 0.8076, 0.9615, 0.8369], ["B", 0.53, 0.4482, 0.7185], ["O", 0.9765, 0.4912, 0.957], ["O", 0.9312, 0.2562, 0.7102], ["O", 0.3411, 0.0469, 0.702], ["O", 0.6386, 0.3528, 0.9631], ["B", 0.0966, 0.1469, 0.938], ["O", 0.8315, 0.5264, 0.7838], ["O", 0.4947, 0.4576, 0.9624], ["Y", 0.9396, 0.2957, 0.924], ["O", 0.9293, 0.8781, 0.7019], ["O", 0.8304, 0.7387, 0.7712], ["Y", 0.9383, 0.0958, 0.68]]}, "definitions": "The barrier for holes is the channel's valence edge less the insulator's, and that for electrons is the insulator's conduction edge less the channel's. By our own rule, the glass's valence edge passes over one filled level for every 20 anions, which in oxides usually puts it 0.2 to 0.7 eV under the highest, and with nitrogen can put it further. Its conduction edge passes over up to as many empty levels that are spread over fewer than ten atoms.", "run_times": ["r²SCAN and HSE06 on the channel's crystal (4 atoms): 11 s on 16 vCPUs (Intel Xeon).", "melt, quench and vibrations of the glass with PET-MAD, 6 runs (100 atoms): 1,463 to 1,581 s each on 4 vCPUs (AMD EPYC).", "r²SCAN relaxation of the glass in the DFT code, 6 runs (100 atoms): 143 to 268 s each on 16 vCPUs (AMD EPYC).", "levels of the glass in the DFT code, once with HSE06 and twice with dielectric-dependent PBE0, 6 runs (100 atoms): 179 to 656 s each on 16 vCPUs (AMD EPYC, Intel Xeon).", "melt and quench of the insulator on the channel with PET-MAD, 10 runs (287 atoms): 721 to 3,861 s each on 16 vCPUs (AMD EPYC, Intel Xeon).", "r²SCAN relaxation of the stack in the DFT code, 10 runs (377 atoms): 347 to 742 s each on 16 vCPUs (AMD EPYC, Intel Xeon)."]}